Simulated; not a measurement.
{"formula": "Cs2PuO2Cl4", "space_group": "C2/m", "property": "band gap", "method": {"name": "HSE06, without phonons or spin–orbit coupling", "program": "dft", "known_error": "We have no test on such magnets, and in our tests on four magnetic dioxides of actinides HSE06 missed the measured gap by 0.3 eV on average."}, "notes": ["The least direct gap is taken within one spin.", "Spin–orbit coupling, which is left out, splits a partly filled f shell, and may change this gap markedly.", "Coordinates of k are in the reciprocal axes of the conventional cell.", "The remaining notes are on the crystal's structure and ground state.", "A partly filled 5f shell has several states in r²SCAN, and a calculation can end in one that is up to 0.1 eV per atom above the lowest, with another gap and another ranking of the magnetic orders.", "r²SCAN puts the filled 5f levels of plutonium too high and the empty ones too low, so the real gap may be much wider than r²SCAN's, as it was by 1.5 to 2 eV in our tests of three dioxides.", "r²SCAN+rVV10 can choose the wrong magnetic order, or give one to a crystal that really has none."], "caution": "The crystal's structure or ground state is in some doubt; see the notes after the results.", "values": {"band_gap_eV": 2.73, "gap_type": "indirect", "valence_top_at": "zone-boundary point k = (0, 0, 0.5)", "conduction_bottom_at": "zone-boundary point k = (0.5, 0.5, 0)", "least_direct_gap_eV": 2.83, "least_direct_gap_at": "zone-boundary point k = (0, 0, 0.5)", "band_gap_with_spin_orbit_eV": null}, "structure": {"cell": {"a": 11.721, "b": 7.63, "c": 5.769, "beta": 99.93}, "sites": [["Cs", "4i", 0.3371, 0, 0.6833], ["Pu", "2a", 0, 0, 0], ["O", "4i", 0.115, 0, 0.2365], ["Cl", "8j", 0.1018, 0.2526, 0.7914]], "relaxed_in": "r²SCAN+rVV10", "starting_structure": "a measured one from the Crystallography Open Database"}, "ground_state": {"method": "r²SCAN+rVV10", "program": "dft", "energy_above_hull_meV_per_atom": 0, "band_gap_eV": 1.29, "band_gap_with_spin_orbit_eV": 1.23, "magnetic_order": "ferromagnetic", "kind_of_order_is_decided_in_this_method": false}, "notes_on_the_results": {"notes": ["Both edges belong to the majority spin.", "HSE06 with spin–orbit coupling isn't set up here for magnets. The change that the coupling makes in r²SCAN+rVV10 would leave a gap of 2.67 eV, but what it does to this partly filled shell there needn't hold in HSE06.", "The remaining notes are on the crystal's structure and ground state.", "The ground state's moments on plutonium are the spins alone, without the orbital moments that spin–orbit coupling brings. The real moments on plutonium, and their order, may be quite different, or they may vanish.", "The magnetic order is undecided, since the lowest states are too close to rank with confidence.", "The gap depends on the order: in r²SCAN+rVV10 and on the same k-points, another state, with opposed spins and no net moment, has a gap that is 0.09 eV wider."]}, "run_times": {"this_property": ["HSE06 single point with band energies, 2 runs (9 atoms, 36 k-points, bands at 4 k-points, spin-polarised): 1.9 to 2.4 min each on 16 vCPUs (AMD EPYC).", "PBEsol+U single point, 3 runs (9 atoms, 12 k-points, spin-polarised): 4 to 17 s each on 4 vCPUs (AMD EPYC), summing to 27 s.", "PBEsol+U search for the lowest filling of the orbitals (9 atoms, 12 k-points, spin-polarised, light settings): 20 s on 4 vCPUs (AMD EPYC).", "Together these used 72 vCPU-minutes."]}}